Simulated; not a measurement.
{"formula": "La[B(OH)4](SO4)·H2O", "space_group": "P-1", "property": "band gap", "method": {"name": "HSE06, without phonons or spin–orbit coupling, but for the values that name the coupling", "program": "dft"}, "notes": ["Coordinates of k are in the reciprocal axes of the conventional cell."], "structure": {"cell": {"a": 6.281, "b": 6.808, "c": 8.569, "alpha": 81.69, "beta": 77.11, "gamma": 87.08}, "sites": [["La", "2i", 0.099, 0.1916, 0.2678], ["H", "2i", 0.0193, 0.7483, 0.0723], ["H", "2i", 0.162, 0.4118, 0.8989], ["H", "2i", 0.2857, 0.0685, 0.803], ["H", "2i", 0.3541, 0.5207, 0.6867], ["H", "2i", 0.4396, 0.7784, 0.9885], ["H", "2i", 0.4634, 0.1869, 0.489], ["B", "2i", 0.3998, 0.7857, 0.7563], ["S", "2i", 0.2376, 0.7224, 0.3159], ["O", "2i", 0.0965, 0.8348, 0.4399], ["O", "2i", 0.1072, 0.2872, 0.9653], ["O", "2i", 0.1321, 0.5372, 0.3106], ["O", "2i", 0.2342, 0.9455, 0.7827], ["O", "2i", 0.246, 0.8556, 0.1592], ["O", "2i", 0.2636, 0.6193, 0.7445], ["O", "2i", 0.4255, 0.1712, 0.3877], ["O", "2i", 0.4561, 0.6891, 0.349], ["O", "2i", 0.4789, 0.2547, 0.1153]], "relaxed_in": "r²SCAN+rVV10", "starting_structure": "a calculated one from the Open Quantum Materials Database"}, "values": {"band_gap_eV": 7.75, "gap_type": "indirect", "valence_top_at": "zone-boundary point k = (0, 0.5, 0)", "conduction_bottom_at": "Γ", "least_direct_gap_eV": 7.83, "least_direct_gap_at": "Γ", "band_gap_with_spin_orbit_eV": 7.71}, "ground_state": {"method": "r²SCAN+rVV10", "program": "dft", "energy_above_hull_meV_per_atom": 0, "band_gap_eV": 5.76, "magnetic_order": "none"}, "notes_on_the_results": {"notes": ["The gap with spin–orbit coupling is HSE06's, less the 0.04 eV that the coupling takes from the gap in r²SCAN on this structure."], "on_the_method": {"known_error": "In our tests on 19 crystals other than halides to which it gave over 6 eV, HSE06 missed the measured gap, mostly an edge of absorption, by 0.65 eV on average, and was usually too narrow."}}, "run_times": {"this_property": ["HSE06 single point with band energies (36 atoms, 18 k-points, bands at 7 k-points): 17 s on 16 vCPUs (AMD EPYC).", "r²SCAN single point, 2 runs (36 atoms): 5 s (30 k-points) and 12 s (120 k-points) on 16 vCPUs (AMD EPYC).", "r²SCAN single point with band energies, 2 runs (36 atoms, 30 k-points): 9 s (bands at 54 k-points) and 11 s (bands at 111 k-points) on 16 vCPUs (AMD EPYC).", "r²SCAN+SOC single point with band energies (36 atoms, 30 k-points, with a search for the band edges over many further k-points): 34 s on 16 vCPUs (Intel Xeon).", "Together these used 23 vCPU-minutes.", "Of these, the runs added for a study of the band edges with spin–orbit coupling (methods run: r²SCAN, r²SCAN+SOC) used 19 vCPU-minutes.", "A calculation may also rest on runs that weren't added for it."]}}